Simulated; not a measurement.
{"formula": "HgSnS", "space_group": "P3m1", "property": "large polarons", "method": {"name": "r²SCAN+rVV10, by Fröhlich's model and Feynman's solution of it, from the band masses, the Born charges and the vibrations at Γ, with the response to a field in r²SCAN", "program": "dft", "known_error": "In our tests on six simple semiconductors and halides, the electrons' coupling lay within 20% of the value that follows from measurements in five (listed by Devreese, arXiv:cond-mat/0004497) and was half of it in CuCl (whose measured phonon we took from memory), and holes, edges of d or f bands and compounds of Pb, Bi or Po weren't tested."}, "notes": ["Spin–orbit coupling is left out. Where an edge is made of the levels of Hg or Sn, other than s levels, it can change that carrier's mass severalfold, and the other values change with the mass.", "Masses are in electron masses, at the polar phonons' energy from each band edge, and α is the Fröhlich coupling. The model leaves out short-range forces, which can trap a carrier whatever its α."], "caution": "Some of these results are doubtful; see the notes after them.", "structure": {"cell": {"a": 3.705, "c": 7.263}, "sites": [["Hg", "1a", 0, 0, 0], ["Sn", "1b", "1/3", "2/3", 0.4065], ["S", "1c", "2/3", "1/3", 0.6091]], "relaxed_in": "r²SCAN+rVV10", "starting_structure": "a calculated one from the Alexandria database"}, "values": {"electron_frohlich_coupling": 0.274, "electron_polaron_binding_meV": 8.1, "electron_polaron_mass_m_e": 0.28, "hole_frohlich_coupling": 0.534, "hole_polaron_binding_meV": 16, "hole_polaron_mass_m_e": 0.42, "mean_longitudinal_polar_phonon_meV": 30}, "ground_state": {"method": "r²SCAN+rVV10", "program": "dft", "energy_above_hull_meV_per_atom": 133, "magnetic_order": "none"}, "notes_on_the_results": {"notes": ["ε∞ is 9.81 and ε₀ is 12.6, and 1/ε∞ − 1/ε₀, as a mean over directions, is 0.0220. The longitudinal polar modes that screen most lie between 28 and 40 meV.", "Electrons, at M: the conductivity mass is 0.26, and α uses ⟨√m⟩² = 0.33. Summed over the polar modes, α is 0.27, and with a mean phonon of 30 meV the length √(ħ/2mω) is 19.7 Å. The polaron is bound by 8.1 meV, and its mass is 0.28. With the band's anisotropy, the coupling adds to the polaron's mass, to first order, as α = 0.36 would in a round band. By direction and band, the masses run from about 0.11 to 0.86 or more, so one mass stands for them only roughly.", "Holes, at Γ: the conductivity mass is 0.35, and α uses ⟨√m⟩² = 0.99. Summed over the polar modes, α is 0.53, and with a mean phonon of 30 meV the length √(ħ/2mω) is 11.3 Å. The polaron is bound by 16.1 meV, and its mass is 0.42. With the band's anisotropy, the coupling adds to the polaron's mass, to first order, as α = 1.03 would in a round band. By direction and band, the masses run from about 0.10 to 7.1 or more, so one mass stands for them only roughly.", "Each band within 0.12 eV of an edge is calculated out to 0.4 Å⁻¹ from it, and interpolated smoothly between the calculated directions. The conductivity mass is from the carriers' mean squared speed in those bands, by Boltzmann's weights. Their kT is set to two fifths of the phonons' energy, so that a parabolic band's current would be carried at that energy.", "For the coupling and the range of masses, a band is taken as a parabola in each direction, which understates α and the polaron's mass where it flattens further out. Where it doesn't reach the phonons' energy, the parabola is fitted where it comes nearest to that, and is rough. In the coupling, a split-off band counts by its Boltzmann factor at 300 K, or is left out if it's over 0.04 eV away and flat in some direction. A polaron's mass is the conductivity mass times the factor that Feynman's whole solution gives for the ellipsoid that best fits its band.", "With so narrow a calculated gap, ε∞ and a light band's mass can be far off, and the polarons' values with them.", "The remaining notes are on the crystal's structure and ground state.", "Another structure of this formula, one from Alexandria in space group P2_1/m, lies 41 meV per atom below the crystal.", "In r²SCAN+rVV10, a gap as narrow as this crystal's is often half the real one, or less."]}, "run_times": {"this_property": ["r²SCAN+rVV10 finite-difference Γ-point phonons with their ground state (3 atoms, 375 k-points): 17 s on 16 vCPUs (Intel Xeon).", "r²SCAN DFPT permittivity and Born charges with their ground state (3 atoms, 375 k-points, 882-point k-mesh for the density and further k-points of its own for the field's response): 45 s on 4 vCPUs (AMD EPYC).", "r²SCAN+rVV10 single point with band energies, 2 runs (3 atoms, 375 k-points): 9 s (bands at 98 k-points) and 9 s (bands at 56 k-points) on 4 vCPUs (AMD EPYC).", "Together these used 8.7 vCPU-minutes."]}}